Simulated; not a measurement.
{"formula": "TiV4Mo5", "space_group": "P4/mmm", "property": "plasma frequency and Fermi velocity", "method": {"name": "r²SCAN", "program": "The DFT code and BoltzTraP2 26.3.1", "known_error": "In our tests on 28 metals, its plasma frequencies missed the measured ones by 13% in the median and were mostly too high, most of all in the magnets Fe and FeSn, at 1.7 and 2.6 times the measured."}, "notes": ["BoltzTraP2 interpolated the bands from 6160 irreducible k-points. The sums over the Fermi surface are at 300 K, without spin–orbit coupling. The plasma frequency is Drude's, unscreened. All electrons are taken to have one mean free path λ, which isn't calculated. Correlations that make electrons heavier are left out."], "values": {"plasma_frequency_eV": 6.72, "rms_fermi_velocity_1e5_m_per_s": 5.26, "resistivity_times_mean_free_path_1e-16_ohm_m2": 6.43, "lowest_plasma_frequency_eV": 5.75, "highest_plasma_frequency_eV": 7.15, "resistivity_times_mean_free_path_along_best_axis_1e-16_ohm_m2": 5.66, "resistivity_times_mean_free_path_along_worst_axis_1e-16_ohm_m2": 8.8}, "structure": {"cell": {"a": 3.067, "c": 15.466}, "sites": [["Ti", "1a", 0, 0, 0], ["V", "2g", 0, 0, 0.2033], ["V", "2g", 0, 0, 0.4015], ["Mo", "1d", 0.5, 0.5, 0.5], ["Mo", "2h", 0.5, 0.5, 0.1069], ["Mo", "2h", 0.5, 0.5, 0.303]], "relaxed_in": "r²SCAN", "starting_structure": "a calculated one from the Alexandria database"}, "ground_state": {"method": "r²SCAN", "program": "dft", "energy_above_hull_meV_per_atom": 28, "magnetic_order": "none"}, "notes_on_the_results": {"notes": ["The plasma frequency is 7.15 eV in the ab plane and 5.75 along c, with a root mean square of 6.72. On their own k-mesh, these sums have 0.91 states per eV and atom at the Fermi level.", "The resistivity times λ is 5.66 × 10⁻¹⁶ Ω m² in the ab plane and 8.80 along c, with a harmonic mean of 6.43."]}, "run_times": {"this_property": ["r²SCAN single point with band energies (10 atoms, 324 k-points, bands at 63 k-points): 17 s on 4 vCPUs (AMD EPYC).", "r²SCAN single point with band energies, 15 runs (10 atoms, 324 k-points): from 10 s (bands at 144 k-points) to 27 s (bands at 1,232 k-points) on 16 vCPUs (AMD EPYC), summing to 4.9 min.", "BoltzTraP2, band interpolation and Boltzmann transport, 5 runs (10 atoms, 15 bands): from 7 s (63 irreducible k-points) to 49 s (2,277 irreducible k-points) on 4 vCPUs (AMD EPYC), summing to 89 s.", "BoltzTraP2, band interpolation and Boltzmann transport (10 atoms, 15 bands, 6,160 irreducible k-points): 3.1 min on 32 vCPUs (AMD EPYC).", "Together these used 3.1 vCPU-hours."]}}